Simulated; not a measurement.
{"formula": "InGeNbO6", "space_group": "P4_2nm", "property": "Raman spectrum", "method": {"name": "harmonic modes at Γ, from force constants, Born charges and Raman tensors by perturbation theory in r²SCAN, with Placzek's formula for a powder's areas at 532 nm and 300 K, off resonance", "program": "The DFT code, with our own scripts for the modes, their symmetries and their areas", "known_error": "In our tests on 40 insulators, half of 110 measured Raman lines were met within 1.4%, and nine in ten within 7%; the line of largest area was the one that is measured strongest in 8 of 10 crystals (whose spectra we took from memory), and no efficiency was set against a measured one."}, "notes": ["Strongest means of largest area. Widths aren't calculated, and a narrow line may stand taller.", "Only a few kinds of bond are examined in naming a mode's motion, so it may also stretch others.", "Polar modes are given at their transverse frequencies, with only the Raman area that is scattered within about 15 cm⁻¹ of those. Their longitudinal and oblique waves scatter at other frequencies, and are left out of the lines, the total and the shares.", "Stability away from Γ wasn't calculated.", "The remaining notes are on the crystal's structure and ground state.", "The gap in r²SCAN is typically 20 to 30% too narrow, by our tests."], "caution": "Some of these results are doubtful; see the notes after them.", "values": {"lines_allowed_by_symmetry": 34, "strongest_line_cm-1": 621, "strongest_line_percent_of_area": 14, "strongest_line_efficiency_1e-9_per_cm_per_sr": 100, "total_efficiency_1e-9_per_cm_per_sr": 730, "lines": [{"frequency_cm-1": 86, "symmetry": "E", "area_percent_of_strongest": 19, "kinetic_energy_and_motion": "In 43%, Nb 43%"}, {"frequency_cm-1": 118, "symmetry": "E", "area_percent_of_strongest": 5, "kinetic_energy_and_motion": "In 40%, Ge 40%"}, {"frequency_cm-1": 131, "symmetry": "B1", "area_percent_of_strongest": 8, "kinetic_energy_and_motion": "O 100%"}, {"frequency_cm-1": 148, "symmetry": "B2", "area_percent_of_strongest": 4, "kinetic_energy_and_motion": "In 60%, Nb 17%, Ge 17%"}, {"frequency_cm-1": 187, "symmetry": "E", "area_percent_of_strongest": 28, "kinetic_energy_and_motion": "In 63%, O 19%"}, {"frequency_cm-1": 249, "symmetry": "E", "area_percent_of_strongest": 68, "kinetic_energy_and_motion": "O 70%, Ge 25%"}, {"frequency_cm-1": 256, "symmetry": "E", "area_percent_of_strongest": 6, "kinetic_energy_and_motion": "Nb 57%, O 40%"}, {"frequency_cm-1": 260, "symmetry": "A1", "area_percent_of_strongest": 9, "kinetic_energy_and_motion": "In 68%"}, {"frequency_cm-1": 265, "symmetry": "B2", "area_percent_of_strongest": 25, "kinetic_energy_and_motion": "Nb 57%, In 25%, O 16%"}, {"frequency_cm-1": 284, "symmetry": "B2", "area_percent_of_strongest": 5, "kinetic_energy_and_motion": "Ge 63%, O 22%"}, {"frequency_cm-1": 288, "symmetry": "E", "area_percent_of_strongest": 23, "kinetic_energy_and_motion": "O 57%, Ge 40%"}, {"frequency_cm-1": 297, "symmetry": "E", "area_percent_of_strongest": 5, "kinetic_energy_and_motion": "O 67%"}, {"frequency_cm-1": 316, "symmetry": "E", "area_percent_of_strongest": 3, "kinetic_energy_and_motion": "O 40%, Ge 30%, Nb 22%"}, {"frequency_cm-1": 319, "symmetry": "B1", "area_percent_of_strongest": 10, "kinetic_energy_and_motion": "O 100%"}, {"frequency_cm-1": 334, "symmetry": "A1", "area_percent_of_strongest": 35, "kinetic_energy_and_motion": "Nb 57%, Ge 37%"}, {"frequency_cm-1": 378, "symmetry": "A1", "area_percent_of_strongest": 35, "kinetic_energy_and_motion": "O 64%, Ge 31%"}, {"frequency_cm-1": 413, "symmetry": "E", "area_percent_of_strongest": 73, "kinetic_energy_and_motion": "O 92%"}, {"frequency_cm-1": 433, "symmetry": "B1", "area_percent_of_strongest": 21, "kinetic_energy_and_motion": "O 100%"}, {"frequency_cm-1": 455, "symmetry": "E", "area_percent_of_strongest": 30, "kinetic_energy_and_motion": "O 93%"}, {"frequency_cm-1": 489, "symmetry": "E", "area_percent_of_strongest": 4, "kinetic_energy_and_motion": "O 98%; stretches Nb–O"}, {"frequency_cm-1": 498, "symmetry": "B2", "area_percent_of_strongest": "<1", "kinetic_energy_and_motion": "O 94%"}, {"frequency_cm-1": 519, "symmetry": "A1", "area_percent_of_strongest": 42, "kinetic_energy_and_motion": "O 99%"}, {"frequency_cm-1": 524, "symmetry": "B2", "area_percent_of_strongest": 9, "kinetic_energy_and_motion": "O 93%; stretches Ge–O"}, {"frequency_cm-1": 529, "symmetry": "E", "area_percent_of_strongest": "<1", "kinetic_energy_and_motion": "O 98%; stretches Nb–O and Ge–O"}, {"frequency_cm-1": 531, "symmetry": "A1", "area_percent_of_strongest": 24, "kinetic_energy_and_motion": "O 99%; stretches Ge–O"}, {"frequency_cm-1": 537, "symmetry": "E", "area_percent_of_strongest": 3, "kinetic_energy_and_motion": "O 91%; stretches Ge–O"}, {"frequency_cm-1": 621, "symmetry": "A1", "area_percent_of_strongest": 100, "kinetic_energy_and_motion": "O 99%; stretches Nb–O"}, {"frequency_cm-1": 632, "symmetry": "B2", "area_percent_of_strongest": 22, "kinetic_energy_and_motion": "O 95%; stretches Nb–O"}, {"frequency_cm-1": 633, "symmetry": "E", "area_percent_of_strongest": 11, "kinetic_energy_and_motion": "O 96%; stretches Nb–O and Ge–O"}, {"frequency_cm-1": 678, "symmetry": "B2", "area_percent_of_strongest": 7, "kinetic_energy_and_motion": "O 88%; stretches Ge–O"}, {"frequency_cm-1": 713, "symmetry": "A1", "area_percent_of_strongest": 5, "kinetic_energy_and_motion": "O 99%; stretches Ge–O"}, {"frequency_cm-1": 724, "symmetry": "B2", "area_percent_of_strongest": "<1", "kinetic_energy_and_motion": "O 89%; stretches Nb–O"}, {"frequency_cm-1": 803, "symmetry": "A1", "area_percent_of_strongest": 61, "kinetic_energy_and_motion": "O 100%; stretches Nb–O and Ge–O"}, {"frequency_cm-1": 828, "symmetry": "B2", "area_percent_of_strongest": 4, "kinetic_energy_and_motion": "O 98%; stretches Nb–O and Ge–O"}], "optical_modes_by_where_symmetry_allows_them": {"Raman": "3B1 + 9B2", "Raman and infrared": "8A1 + 14E", "neither Raman nor infrared": "3A2"}, "mean_electronic_permittivity": 4.85}, "structure": {"cell": {"a": 4.687, "c": 9.209}, "sites": [["In", "2a", 0, 0, 0], ["Ge", "2a", 0, 0, 0.3312], ["Nb", "2a", 0, 0, 0.6699], ["O", "4c", 0.1794, 0.1794, 0.4915], ["O", "4c", 0.1988, 0.1988, 0.1831], ["O", "4c", 0.2131, 0.2131, 0.8165]], "relaxed_in": "r²SCAN", "starting_structure": "a calculated one from the Alexandria database"}, "ground_state": {"method": "r²SCAN", "program": "dft", "energy_above_hull_meV_per_atom": 67, "magnetic_order": "none"}, "notes_on_the_results": {"notes": ["The line at 413 cm⁻¹ is 73% as strong as the strongest, so the calculation's error could make them change places.", "In the vibration at 621 cm⁻¹, with the largest move of an atom taken as 0.1 Å, the first-order changes of length include −0.05 to +0.06 Å for Ge–O (1.90 to 1.91 Å long), −0.10 to +0.08 Å for Nb–O (1.95 to 2.03 Å long, and changing most at 2.00) and −0.03 to +0.07 Å for In–O (2.13 to 2.20 Å long, and changing most at 2.14).", "For the three strongest lines, the sites with at least 15% of the kinetic energy are: O2 (45%), O1 (29%) and O3 (26%) in the A1 line at 621 cm⁻¹; O3 (50%), O2 (26%) and O1 (15%) in the E line at 413 cm⁻¹; O3 (39%), Ge (25%) and O2 (21%) in the E line at 249 cm⁻¹. An element's sites are numbered in the structure's order.", "With a least direct gap of only 2.61 eV in r²SCAN, the Raman strengths are rough, and in our test a gap of 1.2 eV gave ZnO the wrong strongest line. They grow fast as a gap narrows, so any error in the gap shows in them, and a laser of 2.33 eV that is near the real gap, or above it, gives other strengths, by resonance."]}, "run_times": {"this_property": ["r²SCAN DFPT Γ-point phonons, permittivity and Born charges with their ground state (18 atoms, 64 k-points, further k-points of its own for the field's response): 58 s on 16 vCPUs (Intel Xeon).", "r²SCAN DFPT Raman tensors and χ⁽²⁾ with their ground state (18 atoms, 75 k-points, further k-points of its own for the field's response): 2.3 min on 16 vCPUs (Intel Xeon).", "Together these used 53 vCPU-minutes."]}}